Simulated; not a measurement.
{"formula": "NaCrGeS3", "space_group": "P2_1/m", "property": "Bader charges", "method": {"name": "r²SCAN+rVV10, with Bader's analysis of the density", "program": "our DFT code", "known_error": "In our tests on over 100 crystals, our DFT code's and VASP's mean charges of an element differed by 0.01 e in the median, and by about 0.3 e at most, in perchlorates, where our DFT code's match a calculation with all the electrons."}, "notes": ["Sites are numbered by element in the order of the structure's list, and are given only where an element's atoms differ by 0.05 e or more.", "A Bader charge is not an oxidation state: in a salt it's usually smaller, and in an alloy it also counts how the atoms share the space.", "Our own script averages the atoms' charges, and gives any maximum of the density on a bond between two like atoms of a non-metal or metalloid to those atoms.", "The remaining notes are on the crystal's structure and ground state.", "Without a U, the gap in r²SCAN+rVV10 of a compound with moments on an open d shell can be several times too narrow.", "r²SCAN+rVV10 can choose the wrong magnetic order, or give one to a crystal that really has none."], "values": {"mean_charges_e": {"Na": 0.86, "Cr": 1.41, "Ge": 0.83, "S": -1.03}, "charges_of_unlike_sites_e": {"S1": -1.13, "S2": -1.05, "S3": -0.92}, "mean_basin_volumes_Å3": {"Na": 9.1, "Cr": 9.7, "Ge": 19.0, "S": 27.1}}, "structure": {"cell": {"a": 6.608, "b": 3.572, "c": 10.35, "beta": 103.25}, "sites": [["Na", "2e", 0.0533, 0.25, 0.1657], ["Cr", "2e", 0.5505, 0.25, 0.1447], ["Ge", "2e", 0.3651, 0.25, 0.5599], ["S", "2e", 0.2753, 0.25, 0.9462], ["S", "2e", 0.6197, 0.25, 0.7611], ["S", "2e", 0.8108, 0.25, 0.3557]], "relaxed_in": "r²SCAN+rVV10", "starting_structure": "a calculated one from the Open Quantum Materials Database"}, "ground_state": {"method": "r²SCAN+rVV10", "program": "our DFT code", "energy_above_hull_meV_per_atom": 12, "magnetic_order": "antiferromagnetic"}, "run_times": {"this_property": ["Our DFT code, r²SCAN+rVV10 single point with Bader charges (24 atoms, 84 k-points, spin-polarised): 57 s on 16 vCPUs (Intel Xeon)."]}}